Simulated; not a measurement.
{"subject": "ZnO with Ge on 2.78% of the Zn sites (1.2×10²¹ cm⁻³)", "series": ["Dopants on 2.78% of the Zn sites of ZnO (1.2×10²¹ cm⁻³)", "Ge on Zn in ZnO"], "host": {"name": "ZnO", "space_group": "P6_3mc", "conventional_vectors_ang": {"a": [3.235, 0.0, 0.0], "b": [-1.618, 2.802, 0.0], "c": [0.0, 0.0, 5.212]}, "about": "Its lattice was relaxed beforehand in our DFT code, with r²SCAN.", "conduction_edge_at": "Γ", "valence_edge_at": "Γ"}, "cell": {"about": "One neutral dopant in a periodic cell with the undoped lattice, so the dopants form an ordered array, all of them substitutional, with no pairs, clusters or compensating defects. It doesn't show whether so much can be dissolved, or how much of it would be active in a real sample. In particular, one neutral dopant can't form a negative DX centre by taking another's electron.", "formula": "Zn35O36Ge", "nearest_dopants_apart_ang": 9.7, "vectors_ang": [[9.706, 0.0, 0.0], [4.853, 8.406, 0.0], [0.0, 0.0, 10.423]]}, "structure": {"method": "r²SCAN in VASP 6.6.1 (our patched build), on a k-mesh of 3×3×3, through Γ, with our own optimiser. PBEsol first relaxed 6 starts with no symmetry in a cell of 72 atoms: the dopant on its site, with its neighbours moved out or in, with a bond broken in either of two ways, and shaken. r²SCAN then relaxed the lowest few there, each with the symmetry that it nearly had, and the best once more with no symmetry and a bond stretched. That search was repeated in a cell of 32 atoms, where free electrons cost more, and its best form, if new, was tried too. A form with less symmetry is taken only if it's lower by about 0.03 eV. In r²SCAN, a dopant whose valence differs from the replaced atom's began with a moment, and unless one is given lost it, or was lower without it. A hybrid's own relaxation, which wasn't run, might trap a carrier that this leaves free.", "known_error": "The search can miss a lower form for a dopant with two or more spare electrons. ", "site": "Zn site, beside 4 O", "point_group": "3m", "keeps_the_site's_symmetry": true, "dopant's_move_ang": 0.0, "bonds_ang": ["O 1.818", "O 1.818", "O 1.818", "O 1.820"], "the_replaced_atom's_bonds_ang": ["O 1.971", "O 1.971", "O 1.971", "O 1.978"], "atoms_near_the_dopant_ang": ["Ge 0.000 0.000 0.000", "O -1.490 -0.860 -0.587", "O 0.000 1.720 -0.587", "O 1.490 -0.860 -0.587", "O 0.000 0.000 1.820", "O 0.000 0.000 -3.232", "Zn -1.661 -0.959 2.628", "Zn 0.000 1.918 2.628", "Zn 1.661 -0.959 2.628", "Zn -1.622 -0.937 -2.670", "Zn 0.000 1.873 -2.670", "Zn 1.622 -0.937 -2.670", "Zn 1.658 2.825 0.010", "Zn -1.617 -2.849 0.010", "Zn 3.276 0.024 0.010", "Zn 1.617 -2.849 0.010", "Zn -3.276 0.024 0.010", "Zn -1.658 2.825 0.010", "O 1.618 2.799 1.970", "O -1.615 -2.801 1.970", "O 3.233 0.001 1.970", "O 3.232 1.866 -0.639", "O 0.000 -3.732 -0.639", "O 1.615 -2.801 1.970", "O -3.233 0.002 1.970", "O -3.232 1.866 -0.639", "O -1.618 2.799 1.970"], "other_forms": [{"energy_over_it_eV": 0.27, "site": "Zn site, beside 4 O", "point_group": "m", "keeps_the_site's_symmetry": false, "dopant's_move_ang": 0.21, "bonds_ang": ["O 1.923", "O 1.923", "O 1.947", "O 2.686"]}], "notes": ["Another site or form lies close, and the other methods might prefer it."]}, "lattice_strain": {"method": "r²SCAN in VASP 6.6.1 (our patched build): the doped cell's stress, less the undoped cell's and corrected for the plane waves' cutoff and the forces left on its atoms, over the host's stiffness. This is the strain that would free the cell, to first order, averaged over the dopant's orientations. It includes the free carriers' own effect. The bands below are at the undoped lattice, and the gap's further change is the undoped host's under this strain, in r²SCAN.", "known_error": "Against measured lattices, for 17 dopants in Si, Ge, diamond, GaAs, GaSb and two oxides, the median error in the strain over the dopants' density was 0.25 Å³, or 9%, with every sign right, which passed our check. In those oxides, Nb's in SrTiO₃ was 1% too large, and Sn's in In₂O₃ 37% too small. It has no layered host.", "mean_linear_strain_percent": 0.268, "by_axis_percent": {"across c": 0.176, "along c": 0.452}, "linear_strain_over_the_dopants'_density_ang3": 2.28, "gap's_further_change_eV": -0.015}, "bands": {"method": "Each method is a self-consistent run in VASP 6.6.1 (our patched build) on the structure above, with a Gaussian smearing of 0.08 eV and no spin–orbit coupling. Our own script unfolds its orbitals by projecting them on the host's Bloch states. A doped cell's band edge is where most of the weight of the host's edge state has gone, so the dopant's own states may lie in the gap beyond it. Where the dopant splits degenerate states, an edge or valley is the mean of those that fold onto one k-point of the cell. Changes are from the same cell with no dopant, and an edge's own shift is against the mean potential at the cores of the host's atoms beyond the dopant's neighbours. A share on an atom is that of the weight within all the atoms' spheres. Carriers count as free where over half of their orbital (or 35%, if that gives a whole number of them) lies on the host's few states nearest the edge, or nearly all on its nearest dozen, and the edge itself holds some. Two filled orbitals that share one such state evenly count as one. The plane waves reach 430 eV, with the PAW files Ge_d_GW, O_GW and Zn_GW. The undoped host's Fermi surface for that many carriers comes from fine k-meshes of its primitive cell, in the same method, at 0 K, and gives the rigid bands' values. The unfolded band's shift and slope at one pair of k-points then give the values with the dopant, and those with the same carriers in a uniform background in its place. Those points lie away from the array's Bragg planes, on HSE06's surface for the nearest of 0.5, 1, 2 or 3 carriers in the cell. An ordered array also slows an orbital just by mixing in the host's states that it folds nearby, as a random alloy wouldn't. So the slope is divided by that which the same mixture of up to 14 of the nearest would have in the rigid bands. The Fermi level and the edges keep the array's repulsion between those states, except among nearly level ones, whose mean is taken. The optical mass is ne²/ε₀ωp², with ωp unscreened, so a measured plasma edge lies lower by about √ε∞. It has no enhancement by phonons. None of these functionals has the carriers' dynamical screening, which narrows a real doped crystal's gap, and only the hybrid has part of their exchange. The absorption edge is the lowest vertical transition that the carriers don't block, whether or not it's allowed, with no excitons or band tails. The band that holds no carriers is taken to shift as its edge does. The array folds host states near the conduction edge onto each other, and the dopant's self-consistent potential mixes them. The scattering potential is the root-mean-square matrix element between those that first become nearly level, about 1.05 eV from the edge and 0.60 Å⁻¹ apart, times the cell's volume. Where a second band is nearly level at the same wavevector, the mean includes the element with it too, which may be zero by symmetry. In the Born approximation the rate of scattering between them goes as its square. It isn't a mobility, and says nothing of scattering between other states. It's left out where the dopant mixes them strongly with further levels.", "known_error": "The masses missed our check against measured plasma energies: for 10 pairs of host and dopant, HSE06's median error was 32%, and the meta-GGAs' 19 to 34%. In HSE06, Mo in In₂O₃ got no mass, and counts as a miss. P in Ge was within 1%, Sn in In₂O₃ about 10% too light, C in GaAs 45% too heavy, and Nb in SrTiO₃ 65% too light. Two labs' masses for Al in ZnO themselves differ by a factor of 1.8. The rise of the absorption edge, or of the Fermi level over the valence edge, missed our check: for 10 donors in oxides and GaN, HSE06's was always above the measured one, by a median of 0.24 eV, or 82%, and the meta-GGAs' by 0.23 to 0.29 eV. It had the right order in 39 of the 41 pairs of one lab's samples that differ by over 0.05 eV. The gap's narrowing by carriers missed our check: for Si in β-Ga₂O₃ and Zn in GaAs, HSE06 gave only about 12% of that inferred from measurements, and the meta-GGAs about 5%. In our tests on F in ZnO and Al in Si, a cutoff of 620 eV with finer grids moved the meta-GGAs' change of gap, Fermi level and mass by at most 1%. For Al in 54 atoms of Si, a finer k-mesh moved HSE06's by 3%, 1% and under 1%. The array's shape matters. For 147 dopants in two shapes of cell, scaled to one concentration, r²SCAN's change of gap differed by a median of 0.012 eV (28% of it), and for one in ten by over 0.04 eV, or more than its own size. Between two shapes of cell, for 120 donors and acceptors in r²SCAN, the dopant's effect on the Fermi level differed by a median of 0.006 eV (2% of its depth), and for one in ten by over 0.04 eV (9%). Its effect on the mass differed by under 4% of the mass for nine in ten.", "HSE06, a screened hybrid": {"k_mesh": "2×2×2, shifted off Γ", "spin": "It was run without spin.", "outcome": "Each dopant gives 2 free electrons to the host's conduction band, or 2.4×10²¹ cm⁻³.", "undoped_gap_eV": 2.514, "gap_change_eV": -0.363, "conduction_edge": {"shift_eV": -0.401, "weight_kept_percent": 95, "on_the_dopant_percent": 4.1}, "valence_edge": {"shift_eV": -0.038, "weight_kept_percent": 88, "on_the_dopant_percent": 0.0}, "free_electrons": {"with_the_dopant": {"fermi_level_above_the_conduction_edge_eV": 1.752, "fermi_level_above_the_valence_edge_eV": 3.903, "absorption_edge's_rise_eV": 1.608, "optical_mass_in_electron_masses": 0.515, "unscreened_plasma_energy_eV": 2.51}, "undoped_in_a_uniform_background": {"gap_change_eV": -0.243, "fermi_level_above_the_conduction_edge_eV": 1.751, "absorption_edge's_rise_eV": 1.727, "optical_mass_in_electron_masses": 0.514, "unscreened_plasma_energy_eV": 2.51}, "undoped_with_rigid_bands": {"fermi_level_above_the_conduction_edge_eV": 1.663, "absorption_edge's_rise_eV": 1.881, "optical_mass_in_electron_masses": 0.533, "optical_mass_by_axis": {"across c": 0.54, "along c": 0.52}, "unscreened_plasma_energy_eV": 2.47, "states_at_the_fermi_level_per_eV_cm3": 2.9e+21}}, "band_at_the_fermi_surface": {"slope_over_the_undoped_band's": 1.04, "with_only_the_seven_nearest_put_down_to_the_array": 1.03, "with_the_array's_own_slowing": 0.95, "weight_kept_percent": 91, "on_the_dopant_percent": 3.8, "mostly_in_its_shell": "s", "on_the_replaced_atom_when_undoped_percent": 1.2}, "scattering_potential_for_electrons_eV_ang3": 150.0, "notes": ["The dopant's effect on the Fermi level's depth is uncertain, as another method's note shows."]}, "r²SCAN, a meta-GGA": {"k_mesh": "4×4×4, shifted off Γ", "spin": "It was run without spin.", "outcome": "Each dopant gives 2 free electrons to the host's conduction band, or 2.4×10²¹ cm⁻³.", "undoped_gap_eV": 1.232, "gap_change_eV": -0.189, "conduction_edge": {"shift_eV": -0.208, "weight_kept_percent": 95, "on_the_dopant_percent": 3.7}, "valence_edge": {"shift_eV": -0.019, "weight_kept_percent": 86, "on_the_dopant_percent": 0.0}, "free_electrons": {"with_the_dopant": {"fermi_level_above_the_conduction_edge_eV": 1.674, "fermi_level_above_the_valence_edge_eV": 2.718, "absorption_edge's_rise_eV": 1.694, "optical_mass_in_electron_masses": 0.574, "unscreened_plasma_energy_eV": 2.38}, "undoped_in_a_uniform_background": {"gap_change_eV": -0.05, "fermi_level_above_the_conduction_edge_eV": 1.691, "absorption_edge's_rise_eV": 1.85, "optical_mass_in_electron_masses": 0.565, "unscreened_plasma_energy_eV": 2.4}, "undoped_with_rigid_bands": {"fermi_level_above_the_conduction_edge_eV": 1.677, "absorption_edge's_rise_eV": 1.886, "optical_mass_in_electron_masses": 0.565, "optical_mass_by_axis": {"across c": 0.573, "along c": 0.551}, "unscreened_plasma_energy_eV": 2.39, "states_at_the_fermi_level_per_eV_cm3": 3.1e+21}, "rigid_bands'_change_with_spin_orbit_coupling": {"fermi_level's_depth_eV": 0.0, "optical_mass_percent": 0}}, "band_at_the_fermi_surface": {"slope_over_the_undoped_band's": 0.99, "with_only_the_seven_nearest_put_down_to_the_array": 0.98, "with_the_array's_own_slowing": 0.92, "weight_kept_percent": 90, "on_the_dopant_percent": 4.1, "mostly_in_its_shell": "s", "on_the_replaced_atom_when_undoped_percent": 1.2}, "scattering_potential_for_electrons_eV_ang3": 110.0, "notes": ["The dopant's effect on the Fermi level's depth is uncertain. Against the uniform background it's -0.02 eV by the sampled k-points, but -0.06 eV by the two cells' own k-meshes, of a depth of 1.67 eV."]}, "TASK, a meta-GGA made for band gaps": {"k_mesh": "4×4×4, shifted off Γ", "spin": "It was run without spin.", "outcome": "Each dopant gives 2 free electrons to the host's conduction band, or 2.4×10²¹ cm⁻³.", "undoped_gap_eV": 2.069, "gap_change_eV": -0.266, "conduction_edge": {"shift_eV": -0.285, "weight_kept_percent": 94, "on_the_dopant_percent": 4.6}, "valence_edge": {"shift_eV": -0.019, "weight_kept_percent": 87, "on_the_dopant_percent": 0.0}, "free_electrons": {"with_the_dopant": {"fermi_level_above_the_conduction_edge_eV": 1.624, "fermi_level_above_the_valence_edge_eV": 3.427, "absorption_edge's_rise_eV": 1.573, "optical_mass_in_electron_masses": 0.548, "unscreened_plasma_energy_eV": 2.43}, "undoped_in_a_uniform_background": {"gap_change_eV": -0.13, "fermi_level_above_the_conduction_edge_eV": 1.641, "absorption_edge's_rise_eV": 1.726, "optical_mass_in_electron_masses": 0.54, "unscreened_plasma_energy_eV": 2.45}, "undoped_with_rigid_bands": {"fermi_level_above_the_conduction_edge_eV": 1.615, "absorption_edge's_rise_eV": 1.83, "optical_mass_in_electron_masses": 0.543, "optical_mass_by_axis": {"across c": 0.55, "along c": 0.528}, "unscreened_plasma_energy_eV": 2.44, "states_at_the_fermi_level_per_eV_cm3": 3e+21}}, "band_at_the_fermi_surface": {"slope_over_the_undoped_band's": 0.99, "with_only_the_seven_nearest_put_down_to_the_array": 0.98, "with_the_array's_own_slowing": 0.9, "weight_kept_percent": 89, "on_the_dopant_percent": 4.9, "mostly_in_its_shell": "s", "on_the_replaced_atom_when_undoped_percent": 1.2}, "scattering_potential_for_electrons_eV_ang3": 130.0, "notes": ["The dopant's effect on the Fermi level's depth is uncertain. Against the uniform background it's -0.02 eV by the sampled k-points, but -0.07 eV by the two cells' own k-meshes, of a depth of 1.62 eV."]}, "LAK, a meta-GGA made for gaps and bonding": {"k_mesh": "4×4×4, shifted off Γ", "spin": "It was run without spin.", "outcome": "Each dopant gives 2 free electrons to the host's conduction band, or 2.4×10²¹ cm⁻³.", "undoped_gap_eV": 1.465, "gap_change_eV": -0.178, "conduction_edge": {"shift_eV": -0.196, "weight_kept_percent": 95, "on_the_dopant_percent": 3.9}, "valence_edge": {"shift_eV": -0.018, "weight_kept_percent": 86, "on_the_dopant_percent": 0.0}, "free_electrons": {"with_the_dopant": {"fermi_level_above_the_conduction_edge_eV": 1.641, "fermi_level_above_the_valence_edge_eV": 2.928, "absorption_edge's_rise_eV": 1.672, "optical_mass_in_electron_masses": 0.567, "unscreened_plasma_energy_eV": 2.39}, "undoped_in_a_uniform_background": {"gap_change_eV": -0.022, "fermi_level_above_the_conduction_edge_eV": 1.653, "absorption_edge's_rise_eV": 1.839, "optical_mass_in_electron_masses": 0.56, "unscreened_plasma_energy_eV": 2.41}, "undoped_with_rigid_bands": {"fermi_level_above_the_conduction_edge_eV": 1.645, "absorption_edge's_rise_eV": 1.853, "optical_mass_in_electron_masses": 0.561, "optical_mass_by_axis": {"across c": 0.567, "along c": 0.549}, "unscreened_plasma_energy_eV": 2.4, "states_at_the_fermi_level_per_eV_cm3": 3.1e+21}}, "band_at_the_fermi_surface": {"slope_over_the_undoped_band's": 0.99, "with_only_the_seven_nearest_put_down_to_the_array": 0.98, "with_the_array's_own_slowing": 0.92, "weight_kept_percent": 91, "on_the_dopant_percent": 4.0, "mostly_in_its_shell": "s", "on_the_replaced_atom_when_undoped_percent": 1.2}, "scattering_potential_for_electrons_eV_ang3": 110.0, "notes": ["The dopant's effect on the Fermi level's depth is uncertain. Against the uniform background it's -0.01 eV by the sampled k-points, but -0.05 eV by the two cells' own k-meshes, of a depth of 1.64 eV."]}, "agreement": "The methods agree on the number of free carriers. At the undoped lattice the gap narrows in HSE06, r²SCAN, TASK and LAK. Against the rigid bands', the optical mass changes by no more than 8% in HSE06, r²SCAN, TASK and LAK."}, "run_times": ["PBEsol relaxation of a doped cell in VASP, 12 runs (32 to 72 atoms): 79 to 1,248 s each on 8 vCPUs (AMD EPYC, Intel Xeon).", "r²SCAN relaxation of a doped cell in VASP, 8 runs (32 to 72 atoms): 919 to 3,606 s each on 32 vCPUs (AMD EPYC, Intel Xeon).", "r²SCAN relaxation of a doped cell in VASP, 4 runs (32 atoms): 1,160 to 2,077 s each on 16 vCPUs (AMD EPYC, Intel Xeon).", "r²SCAN bands of the doped cell in VASP (72 atoms): 698 s on 32 vCPUs (AMD EPYC).", "r²SCAN stress of the doped cell in VASP (72 atoms): 1,706 s on 16 vCPUs (AMD EPYC).", "r²SCAN stress of the undoped cell in VASP (72 atoms): 1,327 s on 16 vCPUs (AMD EPYC).", "r²SCAN bands of the undoped cell in VASP (72 atoms): 650 s on 32 vCPUs (AMD EPYC).", "r²SCAN bands of the undoped cell with carriers in a uniform background in VASP (72 atoms): 1,123 s on 32 vCPUs (AMD EPYC).", "TASK bands of the doped cell in VASP (72 atoms): 656 s on 32 vCPUs (Intel Xeon).", "TASK bands of the undoped cell in VASP (72 atoms): 1,200 s on 32 vCPUs (AMD EPYC).", "TASK bands of the undoped cell with carriers in a uniform background in VASP (72 atoms): 1,132 s on 32 vCPUs (AMD EPYC).", "LAK bands of the doped cell in VASP (72 atoms): 536 s on 32 vCPUs (AMD EPYC).", "LAK bands of the undoped cell in VASP (72 atoms): 619 s on 32 vCPUs (AMD EPYC).", "LAK bands of the undoped cell with carriers in a uniform background in VASP (72 atoms): 574 s on 32 vCPUs (AMD EPYC).", "HSE06 bands of the doped cell in VASP (72 atoms): 6,835 s on 32 vCPUs (AMD EPYC).", "HSE06 bands of the undoped cell in VASP (72 atoms): 3,093 s on 32 vCPUs (AMD EPYC).", "HSE06 bands of the undoped cell with carriers in a uniform background in VASP (72 atoms): 3,571 s on 32 vCPUs (AMD EPYC)."]}